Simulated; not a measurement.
{"formula": "Sr2PbO4", "space_group": "Pbam", "property": "band gap under pressure", "method": {"name": "r²SCAN, from cells of slightly less and more volume with the shape and atoms relaxed, at 0 K", "program": "dft", "known_error": "In our tests of r²SCAN on nine mostly stiff crystals without moments, the gap's dE/d ln V was on average 1.0 eV from the measured one and its dE/dP 7 meV per GPa, though a soft crystal's error per GPa can be many times that."}, "notes": ["The slopes leave out spin–orbit coupling, which can change them.", "The remaining notes are on the crystal's structure and ground state.", "The gap in r²SCAN is typically 20 to 30% too narrow, by our tests."], "caution": "The crystal's structure or ground state is in some doubt; see the notes after the results.", "structure": {"cell": {"a": 6.168, "b": 10.132, "c": 3.512}, "sites": [["Sr", "4g", 0.0742, 0.3191, 0], ["Pb", "2b", 0, 0, 0.5], ["O", "4g", 0.2247, 0.0508, 0], ["O", "4h", 0.1329, 0.8072, 0.5]], "relaxed_in": "r²SCAN", "starting_structure": "a measured one from the Crystallography Open Database"}, "values": {"gap_slope_with_pressure_meV_per_GPa": 29.2, "gap_slope_with_log_volume_eV": -3.03, "least_direct_gap_slope_with_log_volume_eV": -4.27, "hydrostatic_bulk_modulus_GPa": 104}, "ground_state": {"method": "r²SCAN", "program": "dft", "energy_above_hull_meV_per_atom": 0, "band_gap_eV": 1.87, "band_gap_with_spin_orbit_eV": 1.88, "magnetic_order": "none"}, "notes_on_the_results": {"notes": ["With 2% less and more volume (steps of 0.02 in ln V), and the shape and atoms relaxed, the pressure changes by +2.17 and −1.99 GPa, which is a bulk modulus of 104 GPa. Each 1% of volume changes a by 0.29%, b by 0.40% and c by 0.31%.", "The r²SCAN gap changes by +60 meV when squeezed and by −61 meV when stretched, so dE/d ln V is −3.03 eV and dE/dP is 29.2 meV per GPa.", "The least direct gap changes by +86 meV when squeezed and by −85 meV when stretched, so its dE/d ln V is −4.27 eV and its dE/dP is 41.1 meV per GPa.", "The remaining notes are on the crystal's structure and ground state.", "Learned potentials relaxed some other structures of this formula and put them higher, and DFT didn't calculate them, so one may still be lower."]}, "run_times": {"this_property": ["r²SCAN relaxation in a fixed cell, 6 runs (14 atoms, 180 k-points): from 10 s (3 steps) to 15 s (4 steps) on 16 vCPUs (AMD EPYC), summing to 72 s.", "r²SCAN single point with band energies (14 atoms, 48 k-points, bands at 86 k-points): 8 s on 16 vCPUs (AMD EPYC).", "r²SCAN single point with band energies, 2 runs (14 atoms, 48 k-points, bands at 46 k-points): 17 to 22 s each on 4 vCPUs (AMD EPYC).", "Together these used 24 vCPU-minutes."]}}